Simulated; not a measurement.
{"formula": "Ta3Ir4Zn", "space_group": "P4/mmm", "property": "Bader charges", "method": {"name": "r²SCAN, with Bader's analysis of the density", "program": "our DFT code", "known_error": "In our tests on over 100 crystals, our DFT code's and VASP's mean charges of an element differed by 0.01 e in the median, and by about 0.3 e at most, in perchlorates, where our DFT code's match a calculation with all the electrons."}, "notes": ["Sites are numbered by element in the order of the structure's list, and are given only where an element's atoms differ by 0.05 e or more.", "A Bader charge is not an oxidation state: in a salt it's usually smaller, and in an alloy it also counts how the atoms share the space.", "Our own script averages the atoms' charges, and gives any maximum of the density on a bond between two like atoms of a non-metal or metalloid to those atoms.", "Electrons between the atoms, as in an electride, count as an atom's unless the density has a maximum there.", "The values leave out spin–orbit coupling."], "values": {"mean_charges_e": {"Ta": 1.4, "Ir": -1.18, "Zn": 0.53}, "charges_of_unlike_sites_e": {"Ta1": 1.34, "Ta2": 1.43, "Ir1": -1.33, "Ir2": -1.03}, "mean_basin_volumes_Å3": {"Ta": 12.5, "Ir": 18.7, "Zn": 10.2}}, "structure": {"cell": {"a": 2.901, "c": 14.571}, "sites": [["Ta", "1a", 0, 0, 0], ["Ta", "2g", 0, 0, 0.2619], ["Ir", "2h", 0.5, 0.5, 0.1298], ["Ir", "2h", 0.5, 0.5, 0.3849], ["Zn", "1b", 0, 0, 0.5]], "relaxed_in": "r²SCAN", "starting_structure": "a calculated one from the Alexandria database"}, "ground_state": {"method": "r²SCAN", "program": "our DFT code", "energy_above_hull_meV_per_atom": 66, "magnetic_order": "none"}, "run_times": {"this_property": ["Our DFT code, r²SCAN single point with Bader charges (8 atoms, 864 k-points): 23 s on 4 vCPUs (AMD EPYC)."]}}